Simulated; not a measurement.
{"formula": "ScTe2", "space_group": "Cmcm", "property": "Bader charges", "method": {"name": "r²SCAN+rVV10, with Bader's analysis of the density", "program": "our DFT code", "known_error": "In our tests on over 100 crystals, our DFT code's and VASP's mean charges of an element differed by 0.01 e in the median, and by about 0.3 e at most, in perchlorates, where our DFT code's match a calculation with all the electrons."}, "notes": ["Sites are numbered by element in the order of the structure's list, and are given only where an element's atoms differ by 0.05 e or more.", "A Bader charge is not an oxidation state: in a salt it's usually smaller, and in an alloy it also counts how the atoms share the space.", "Our own script averages the atoms' charges, and gives any maximum of the density on a bond between two like atoms of a non-metal or metalloid to those atoms.", "Electrons between the atoms, as in an electride, count as an atom's unless the density has a maximum there.", "The values leave out spin–orbit coupling."], "values": {"mean_charges_e": {"Sc": 1.68, "Te": -0.84}, "charges_of_unlike_sites_e": {"Te1": -0.54, "Te2": -1.14}, "mean_basin_volumes_Å3": {"Sc": 11.9, "Te": 38.6}}, "structure": {"cell": {"a": 4.149, "b": 15.018, "c": 5.723}, "sites": [["Sc", "4c", 0, 0.1759, 0.25], ["Te", "4c", 0, 0.5335, 0.25], ["Te", "4c", 0, 0.8146, 0.25]], "relaxed_in": "r²SCAN+rVV10", "starting_structure": "a calculated one from the Alexandria database"}, "ground_state": {"method": "r²SCAN+rVV10", "program": "our DFT code", "energy_above_hull_meV_per_atom": 64, "magnetic_order": "none"}, "notes_on_the_results": {"notes": ["The remaining notes are on the crystal's structure and ground state.", "Another structure of this formula, one from Alexandria in space group Immm, lies 7 meV per atom below the crystal."]}, "run_times": {"this_property": ["Our DFT code, r²SCAN+rVV10 single point with Bader charges (6 atoms, 480 k-points): 24 s on 4 vCPUs (AMD EPYC)."]}}